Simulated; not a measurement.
{"formula": "HgSbAs", "space_group": "C2/m", "property": "band gap", "method": {"name": "HSE06, without phonons or spin–orbit coupling, but for the values that name the coupling", "program": "dft", "known_error": "In our tests HSE06 closed several narrow gaps, of up to 0.3 eV, and an optical one of 0.75 eV. A zero can also be false where the real crystal has a lower symmetry."}, "values": {"band_gap_eV": 0.0, "band_gap_with_spin_orbit_eV": 0.0}, "structure": {"cell": {"a": 11.042, "b": 3.387, "c": 8.688, "beta": 98.23}, "sites": [["Hg", "4i", 0.0922, 0, 0.3083], ["Sb", "4i", 0.3587, 0, 0.3256], ["As", "4i", 0.3304, 0, 0.0145]], "relaxed_in": "r²SCAN+rVV10", "starting_structure": "a calculated one from the Alexandria database"}, "ground_state": {"method": "r²SCAN+rVV10", "program": "dft", "energy_above_hull_meV_per_atom": 117, "band_gap_eV": 0.0, "band_gap_with_spin_orbit_eV": 0.0, "magnetic_order": "none"}, "notes_on_the_results": {"notes": ["When HSE06 is made self-consistent with spin–orbit coupling, there is still no gap."]}, "run_times": {"this_property": ["HSE06 single point with band energies (6 atoms, 96 k-points, bands at 5 k-points): 27 s on 16 vCPUs (Intel Xeon).", "r²SCAN+SOC single point with band energies (6 atoms, 180 k-points, with a search for the band edges over many further k-points): 26 s on 16 vCPUs (Intel Xeon).", "HSE06+SOC single point with band energies (6 atoms, 96 k-points, bands at 2 k-points): 4.0 min on 16 vCPUs (Intel Xeon).", "r²SCAN single point, 2 runs (6 atoms): 10 s (60 k-points) and 39 s (576 k-points) on 4 vCPUs (Intel Xeon).", "r²SCAN single point with band energies (6 atoms, 324 k-points, bands at 389 k-points): 14 s on 16 vCPUs (Intel Xeon).", "Together these used 86 vCPU-minutes."]}}